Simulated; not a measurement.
{"formula": "BaO2", "space_group": "P2_1/c", "property": "phonon spectrum", "method": {"name": "harmonic phonons by finite displacements in r²SCAN", "program": "Our DFT code for the forces and phonopy 4.13 for the interpolation, with our own scripts for the force constants and sums", "known_error": "In our tests of r²SCAN, 11 of 136 crystals with a measured structure had an imaginary mode, and in 7 crystals whose lowest mode was at 20i to 73i cm⁻¹, VASP's lay within 9 cm⁻¹ of it."}, "notes": ["The force constants are from frozen waves at 8 distinct wavevectors, on a superlattice that is at least 15 Å across.", "The LO–TO splitting is from Born charges and ε∞ found by perturbation theory in our DFT code with r²SCAN.", "The zone's boundary is listed only where a wave doubles the cell.", "The dispersion's lines are in the reciprocal axes of the conventional cell, and run from Γ up to the wave that doubles the primitive cell. A point with * is interpolated, which is least sure for the lowest branches, and can make a real mode imaginary. At ζ = 0 the longitudinal modes have their shift for that direction.", "A negative frequency is an imaginary one.", "Wavevectors q are in the reciprocal axes of the conventional cell.", "The remaining notes are on the crystal's structure and ground state.", "A real form can lie above another if it is made at high pressure or temperature. DFT can also misrank two forms, as r²SCAN puts rutile above anatase, and hcp Co above bcc.", "The gap in r²SCAN is typically 20 to 30% too narrow, by our tests."], "caution": "Some of these results are doubtful; see the notes after them.", "values": {"has_imaginary_modes": true, "most_imaginary_frequency_cm-1": -38, "most_imaginary_at": "q = (1/2, 0, 0)", "highest_frequency_cm-1": 889, "optical_frequencies_at_gamma_cm-1": [45, 51, 54, 62, 69, 72, 82, 87, 90, 92, 97, 102, 102, 106, 110, 111, 113, 116, 126, 127, 140, 140, 148, 152, 155, 172, 176, 185, 187, 190, 192, 193, 193, 200, 201, 206, 207, 217, 220, 223, 225, 226, 226, 232, 235, 237, 241, 262, 263, 270, 275, 275, 276, 289, 294, 297, 297, 308, 317, 332, 343, 873, 875, 878, 881, 882, 884, 886, 889], "frequencies_at_zone_boundary_cm-1": {"q = (1/2, 0, 0)": [-38, 11, 38, 47, 57, 62, 66, 71, 71, 84, 87, 89, 92, 93, 97, 101, 111, 116, 118, 121, 123, 127, 133, 142, 144, 144, 147, 150, 162, 172, 176, 178, 180, 189, 196, 204, 204, 207, 210, 212, 218, 221, 223, 227, 229, 229, 232, 240, 246, 251, 266, 270, 272, 273, 278, 284, 292, 298, 302, 308, 310, 329, 350, 367, 873, 876, 879, 881, 882, 884, 886, 888], "q = (0, 0, 1/2)": [16, 16, 53, 53, 59, 59, 63, 63, 82, 82, 88, 88, 93, 93, 103, 103, 105, 105, 118, 118, 119, 119, 135, 135, 138, 138, 157, 157, 159, 159, 185, 185, 186, 186, 198, 198, 206, 206, 216, 216, 222, 222, 223, 223, 225, 225, 227, 227, 248, 248, 271, 271, 276, 276, 288, 288, 294, 294, 308, 308, 327, 327, 336, 336, 876, 876, 878, 878, 884, 884, 886, 886], "q = (1/2, 0, 1/2)": [22, 22, 50, 50, 59, 59, 64, 64, 77, 77, 89, 89, 98, 98, 103, 103, 104, 104, 118, 118, 122, 122, 132, 132, 139, 139, 153, 153, 164, 164, 182, 182, 190, 190, 200, 200, 207, 207, 212, 212, 217, 217, 225, 225, 227, 227, 229, 229, 252, 252, 272, 272, 280, 280, 287, 287, 289, 289, 314, 314, 324, 324, 331, 331, 876, 876, 878, 878, 884, 884, 886, 886], "q = (0, 1/2, 0)": [24, 24, 42, 42, 61, 61, 66, 66, 82, 82, 89, 89, 90, 90, 96, 96, 111, 111, 125, 125, 132, 132, 135, 135, 140, 140, 159, 159, 169, 169, 190, 190, 194, 194, 200, 200, 202, 202, 205, 205, 212, 212, 217, 217, 232, 232, 235, 235, 260, 260, 272, 272, 274, 274, 280, 280, 290, 290, 298, 298, 326, 326, 339, 339, 874, 874, 880, 880, 883, 883, 888, 888], "q = (1/2, 1/2, 1/2)": [54, 54, 54, 54, 64, 64, 71, 71, 84, 84, 90, 90, 94, 94, 100, 100, 106, 106, 116, 116, 128, 128, 129, 129, 140, 140, 150, 150, 168, 168, 182, 182, 190, 190, 193, 193, 205, 205, 209, 209, 223, 223, 224, 224, 225, 225, 227, 227, 265, 265, 270, 270, 274, 274, 284, 284, 291, 291, 303, 303, 320, 320, 336, 336, 876, 876, 878, 878, 884, 884, 886, 886], "q = (0, 1/2, 1/2)": [55, 55, 58, 58, 62, 62, 69, 69, 82, 82, 89, 89, 96, 96, 101, 101, 104, 104, 118, 118, 128, 128, 131, 131, 144, 144, 148, 148, 171, 171, 185, 185, 185, 185, 195, 195, 205, 205, 207, 207, 218, 218, 220, 220, 227, 227, 232, 232, 265, 265, 267, 267, 273, 273, 281, 281, 295, 295, 302, 302, 324, 324, 336, 336, 876, 876, 878, 878, 884, 884, 886, 886], "q = (1/2, 1/2, 0)": [55, 55, 65, 65, 67, 67, 74, 74, 80, 80, 86, 86, 89, 89, 94, 94, 100, 100, 118, 118, 121, 121, 141, 141, 146, 146, 148, 148, 163, 163, 179, 179, 193, 193, 199, 199, 204, 204, 210, 210, 219, 219, 222, 222, 225, 225, 234, 234, 246, 246, 270, 270, 276, 276, 281, 281, 295, 295, 315, 315, 322, 322, 334, 334, 874, 874, 880, 880, 882, 882, 887, 887]}, "dispersion_cm-1": {"(ζ, 0, 0)": {"ζ = 0": [0, 0, 0, 45, 51, 54, 62, 69, 72, 82, 87, 90, 92, 97, 102, 102, 106, 111, 113, 116, 117, 126, 127, 140, 140, 148, 152, 159, 173, 176, 185, 187, 190, 192, 193, 198, 200, 205, 206, 207, 220, 223, 225, 226, 226, 232, 235, 237, 240, 262, 263, 270, 274, 275, 276, 289, 289, 294, 297, 308, 316, 332, 343, 371, 873, 875, 878, 881, 882, 884, 886, 889], "ζ = 1/4*": [-27, 15, 41, 46, 54, 57, 64, 68, 74, 79, 83, 89, 93, 96, 96, 98, 103, 108, 121, 123, 127, 129, 132, 140, 141, 144, 149, 153, 170, 173, 175, 183, 188, 190, 194, 199, 205, 206, 212, 216, 216, 217, 221, 222, 226, 231, 236, 241, 246, 252, 265, 267, 273, 275, 280, 287, 293, 295, 300, 309, 312, 330, 347, 369, 873, 875, 878, 881, 882, 884, 886, 889], "ζ = 1/2": [-38, 11, 38, 47, 57, 62, 66, 71, 71, 84, 87, 89, 92, 93, 97, 101, 111, 116, 118, 121, 123, 127, 133, 142, 144, 144, 147, 150, 162, 172, 176, 178, 180, 189, 196, 204, 204, 207, 210, 212, 218, 221, 223, 227, 229, 229, 232, 240, 246, 251, 266, 270, 272, 273, 278, 284, 292, 298, 302, 308, 310, 329, 350, 367, 873, 876, 879, 881, 882, 884, 886, 888]}, "(0, ζ, 0)": {"ζ = 0": [0, 0, 0, 45, 51, 54, 62, 69, 72, 82, 87, 90, 92, 97, 102, 102, 106, 110, 111, 115, 117, 126, 127, 140, 140, 148, 155, 172, 176, 177, 185, 188, 190, 192, 193, 200, 201, 206, 207, 217, 220, 223, 225, 225, 226, 231, 232, 235, 241, 261, 262, 270, 275, 275, 276, 283, 294, 297, 297, 299, 317, 332, 343, 343, 873, 875, 878, 881, 882, 884, 886, 889], "ζ = 5/24*": [-12, 18, 29, 51, 52, 56, 65, 67, 77, 80, 85, 90, 92, 96, 97, 99, 105, 115, 118, 122, 123, 124, 124, 138, 139, 147, 156, 171, 172, 178, 186, 188, 191, 192, 195, 200, 202, 204, 205, 215, 216, 219, 221, 223, 227, 231, 234, 235, 248, 264, 266, 268, 275, 275, 276, 283, 292, 294, 298, 299, 318, 333, 339, 343, 873, 875, 879, 880, 882, 884, 886, 889], "ζ = 1/4*": [-11, 22, 34, 49, 52, 58, 66, 69, 76, 83, 83, 90, 92, 95, 98, 100, 104, 116, 120, 123, 124, 124, 126, 138, 138, 146, 156, 171, 171, 176, 187, 189, 191, 192, 196, 200, 202, 203, 205, 214, 215, 218, 219, 222, 228, 232, 234, 235, 250, 265, 267, 267, 275, 275, 276, 283, 292, 293, 298, 299, 319, 334, 338, 342, 873, 875, 879, 880, 882, 883, 886, 888], "ζ = 1/2": [24, 24, 42, 42, 61, 61, 66, 66, 82, 82, 89, 89, 90, 90, 96, 96, 111, 111, 125, 125, 132, 132, 135, 135, 140, 140, 159, 159, 169, 169, 190, 190, 194, 194, 200, 200, 202, 202, 205, 205, 212, 212, 217, 217, 232, 232, 235, 235, 260, 260, 272, 272, 274, 274, 280, 280, 290, 290, 298, 298, 326, 326, 339, 339, 874, 874, 880, 880, 883, 883, 888, 888]}, "(0, 0, ζ)": {"ζ = 0": [0, 0, 0, 45, 51, 54, 62, 69, 72, 82, 87, 90, 92, 97, 102, 103, 106, 111, 112, 113, 117, 126, 127, 140, 140, 148, 152, 155, 174, 176, 185, 187, 190, 192, 193, 193, 200, 206, 207, 214, 220, 221, 225, 226, 226, 232, 235, 237, 241, 262, 263, 270, 275, 275, 276, 289, 294, 295, 297, 308, 311, 332, 343, 357, 873, 875, 878, 881, 882, 884, 886, 889], "ζ = 1/4*": [11, 22, 42, 44, 56, 62, 63, 66, 73, 76, 85, 89, 91, 94, 100, 103, 104, 109, 114, 119, 121, 127, 133, 135, 142, 142, 152, 153, 165, 175, 186, 187, 188, 189, 193, 201, 202, 206, 208, 217, 220, 220, 222, 225, 228, 230, 230, 240, 241, 252, 269, 269, 272, 275, 286, 292, 292, 294, 299, 311, 317, 331, 337, 351, 874, 876, 878, 880, 882, 885, 885, 888], "ζ = 1/2": [16, 16, 53, 53, 59, 59, 63, 63, 82, 82, 88, 88, 93, 93, 103, 103, 105, 105, 118, 118, 119, 119, 135, 135, 138, 138, 157, 157, 159, 159, 185, 185, 186, 186, 198, 198, 206, 206, 216, 216, 222, 222, 223, 223, 225, 225, 227, 227, 248, 248, 271, 271, 276, 276, 288, 288, 294, 294, 308, 308, 327, 327, 336, 336, 876, 876, 878, 878, 884, 884, 886, 886]}}, "density_of_states": {"bin_width_cm-1": 50, "percent_of_modes": [4, 17, 16, 13, 18, 13, 8, 0, 0, 0, 0, 0, 0, 0, 0, 0, 0, 11], "percent_imaginary": 0.3}, "mean_frequency_cm-1": null, "zero_point_energy_meV_per_atom": null, "vibrational_entropy_J_per_K_mol_atoms": null, "isochoric_heat_capacity_J_per_K_mol_atoms": null}, "measured": ["Measured on BaO2 (I4/mmm): highest zone-centre phonon 843 cm⁻¹ (powder, Raman)."], "structure": {"cell": {"a": 7.856, "b": 7.667, "c": 8.133, "beta": 120.23}, "sites": [["Ba", "4e", 0.0042, 0.1425, 0.1869], ["Ba", "4e", 0.4595, 0.5062, 0.2303], ["O", "4e", 0.2255, 0.692, 0.6939], ["O", "4e", 0.2379, 0.2086, 0.0363], ["O", "4e", 0.2779, 0.1114, 0.9017], ["O", "4e", 0.2784, 0.611, 0.8789]], "relaxed_in": "r²SCAN", "starting_structure": "a calculated one from the Materials Project"}, "ground_state": {"method": "r²SCAN", "program": "our DFT code", "energy_above_hull_meV_per_atom": 73, "magnetic_order": "none"}, "notes_on_the_results": {"notes": ["There are imaginary modes at 1 of the 8 wavevectors that were calculated. The lowest calculated mode is 38i cm⁻¹ at q = (1/2, 0, 0). It has 58% of its kinetic energy on Ba and 42% on O. O moves furthest. So the crystal would distort at 0 K, unless zero-point motion prevents it. Heat can make such a structure stable, which harmonic phonons can't show.", "The optical frequencies at Γ are without the shift of the longitudinal modes, which takes none above the highest.", "The sums over the modes don't count as values, since they need every mode to be real. With every imaginary mode, which is 0.3% of all, taken as a real one of the same size, the sums over the zone give a mean frequency of 258 cm⁻¹, a zero-point energy of 47.9 meV per atom, and at 298 K an entropy of 29.7 and a heat capacity of 21.3 J/(K·mol of atoms). The lowest gap in the spectrum runs from 371 to 873 cm⁻¹.", "The remaining notes are on the crystal's structure and ground state.", "The crystal lies 73 meV per atom above another structure of this formula, a measured one (COD 9013413) in space group I4/mmm."]}, "run_times": {"this_property": ["Our DFT code, r²SCAN single point (24 atoms, 48 k-points): 35 s on 4 vCPUs (Intel Xeon).", "Our DFT code, r²SCAN single point, 162 runs: from 10 s (24 atoms, 48 k-points) to 1.7 min (48 atoms, 24 k-points) on 16 vCPUs, summing to 88 min.", "Our DFT code, r²SCAN DFPT permittivity and Born charges with their ground state (24 atoms, 3×3×3 k-mesh, further k-points of its own for the field's response): 31 s on 16 vCPUs (Intel Xeon).", "phonopy, phonon spectrum and thermal properties from given force constants (24 atoms): 8 s on 4 vCPUs (AMD EPYC).", "phonopy, phonon density of states from given force constants (24 atoms): 4 s on 4 vCPUs (AMD EPYC).", "phonopy, phonon dispersion from given force constants (24 atoms): 2 s on 4 vCPUs (AMD EPYC).", "Together these used 24 vCPU-hours."]}}